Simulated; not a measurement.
{"formula": "Ag4InP10", "space_group": "R3m", "property": "electric field gradients and quadrupole couplings", "method": {"name": "r²SCAN", "program": "dft", "known_error": "In our tests on 74 crystals, 83 quadrupole couplings of various elements lay typically 10% from the measured ones, and within 25% four times in five, though small ones can be far off."}, "notes": ["The gradients are for atoms at rest. Vzz is the tensor's principal value of largest size. A coupling is the size of eQVzz/h, for the isotope's tabulated quadrupole moment Q (Stone, IAEA, INDC(NDS)-0833, 2021). A site's number counts its element's sites in the structure's order.", "Spin–orbit coupling is left out, which can move the gradients at and beside In. In our tests it moved some heavy elements' by next to nothing, and Bi's in Bi₂Se₃ by over half."], "caution": "Some of these results are doubtful; see the notes after them.", "structure": {"cell": {"a": 7.476, "c": 18.767}, "sites": [["Ag", "3a", 0, 0, 0], ["Ag", "9b", 0.1321, 0.8679, 0.4629], ["In", "3a", 0, 0, 0.5875], ["P", "3a", 0, 0, 0.1305], ["P", "9b", 0.1559, 0.8441, 0.3283], ["P", "9b", 0.1736, 0.8264, 0.8347], ["P", "9b", 0.1756, 0.8244, 0.9513]], "relaxed_in": "r²SCAN", "starting_structure": "a guess, made by putting other elements into another crystal's structure, and relaxing or resizing it with learned potentials"}, "values": {"sites": {"Ag1": {"Vzz_1e21_V_per_m2": -2.03, "asymmetry": 0.0}, "Ag2": {"Vzz_1e21_V_per_m2": 2.19, "asymmetry": 0.6}, "In": {"Vzz_1e21_V_per_m2": -6.4, "asymmetry": 0.0, "Vzz_axis": "along c", "isotope": "115In", "quadrupole_coupling_size_MHz": 119, "highest_NQR_line_MHz": 19.9}, "P1": {"Vzz_1e21_V_per_m2": -7.2, "asymmetry": 0.0}, "P2": {"Vzz_1e21_V_per_m2": -7.63, "asymmetry": 0.79}, "P3": {"Vzz_1e21_V_per_m2": -6.4, "asymmetry": 0.97}, "P4": {"Vzz_1e21_V_per_m2": -7.52, "asymmetry": 0.08}}}, "ground_state": {"method": "r²SCAN", "program": "dft", "energy_above_hull_meV_per_atom": 21, "magnetic_order": "none"}, "notes_on_the_results": {"notes": ["By Löwdin's projections, In's p orbital along the axis of Vzz holds 0.76 electrons, and the two across it 0.58 each on average. These counts move charge from anions to cations, so they compare only between sites with like neighbours, and to about 0.03 electron. In our tests an imbalance of under 0.2 electron followed the gradient poorly.", "At Ag1, Ag2, P1, P2, P3 and P4, a coarser mesh of k-points may change the gradient by up to a quarter, or by 0.04 × 10²¹ V/m² where it is small.", "Where the asymmetry is near 1, Vzz's sign and axis say little.", "The remaining notes are on the crystal's structure and ground state.", "The ground state's Fermi level lies about 0.6 eV below a gap of about 0.7 eV, with 1 hole between them for every 15 atoms."]}, "run_times": {"this_property": ["r²SCAN single point with electric field gradients, 2 runs (15 atoms): 15 s (7×7×7 k-mesh) and 23 s (9×9×9 k-mesh) on 16 vCPUs (AMD EPYC).", "r²SCAN single point (15 atoms, 7×7×7 k-mesh): 17 s on 16 vCPUs (AMD EPYC).", "Together these used 15 vCPU-minutes."]}}